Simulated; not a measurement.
{"formula": "Pd6Au2Zn", "space_group": "C2/m", "property": "Mössbauer parameters", "of": {"nucleus": "197Au"}, "method": {"name": "r²SCAN", "program": "dft", "known_error": "Those of linear gold(I) were 11 to 38% too small, and those of square-planar gold(III) up to 1.9 mm/s off, most of all where the measured one is near zero."}, "notes": ["Spin–orbit coupling is left out, which can move the gradients at and beside Au. In our tests it moved some heavy elements' by next to nothing, and Bi's in Bi₂Se₃ by over half.", "Where the asymmetry is near 1, the signs and Vzz's axis say little."], "values": {"sites": {"Au": {"isomer_shift_mm_per_s": null, "quadrupole_splitting_mm_per_s": -0.18, "Vzz_1e21_V_per_m2": -1.49, "asymmetry": 0.84, "Vzz_axis": "along its bonds to Au and Pd"}}}, "structure": {"cell": {"a": 8.888, "b": 3.941, "c": 8.367, "beta": 109.91}, "sites": [["Pd", "4i", 0.0059, 0, 0.6782], ["Pd", "4i", 0.3262, 0, 0.1066], ["Pd", "4i", 0.3446, 0, 0.7899], ["Au", "4i", 0.3323, 0, 0.4422], ["Zn", "2a", 0, 0, 0]], "relaxed_in": "r²SCAN", "starting_structure": "a calculated one from the Alexandria database"}, "ground_state": {"method": "r²SCAN", "program": "dft", "energy_above_hull_meV_per_atom": 5, "magnetic_order": "none"}, "notes_on_the_results": {"notes": ["The parameters are for atoms at rest. Velocities are for the γ ray of 77.3 keV. The splitting has the sign of eQVzz, for the ground level's tabulated quadrupole moment Q of +547 mb (Stone, IAEA, INDC(NDS)-0833, 2021).", "At Au the isomer shift comes out as +0.67 mm/s.", "By Löwdin's projections in the DFT code, Au's d orbitals hold 9.73 electrons, and dxy + dx²−y² − (dxz + dyz)/2 − dz² is 0.00, with z along the axis of Vzz. These counts move charge from anions to cations, so they compare only between sites with like neighbours, and to about 0.03 electron. A positive imbalance makes Vzz more positive, but uneven p orbitals, which aren't counted, often outweigh it.", "The isomer shift is against a source in Pt, from the density at the nucleus by a straight line that is fitted to the measured shifts of 12 sites. It misses those by nearly a fifth of their range, so the shift isn't given as a value."]}, "run_times": {"this_property": ["r²SCAN single point with electric field gradients (9 atoms, 3,267 k-points): 1.8 min on 16 vCPUs (Intel Xeon).", "r²SCAN single point with electric field gradients on a coarser k-mesh as a check (9 atoms, 1,512 k-points): 18 s on 16 vCPUs (Intel Xeon).", "r²SCAN single point (9 atoms, 675 k-points): 18 s on 16 vCPUs (Intel Xeon).", "Together these used 39 vCPU-minutes."]}}